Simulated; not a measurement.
{"formula": "BaFe2P2", "space_group": "I4/mmm", "property": "band gap", "method": {"name": "HSE06, without phonons or spin–orbit coupling", "program": "dft", "known_error": "In our tests HSE06 closed several narrow gaps, of up to 0.3 eV, and an optical one of 0.75 eV. A zero can also be false where the real crystal has a lower symmetry."}, "notes": ["The run keeps the crystal's symmetry, so it could miss a gap that needs orbitals or charges to order.", "The remaining notes are on the crystal's structure and ground state.", "In square sheets of Fe in tetrahedra, r²SCAN gives moments that are too large, and often a gap. Real crystals with such sheets are mostly metals, with smaller moments or, as in FeSe and LiFeAs, no magnetic order.", "r²SCAN can give a metal moments that are too large, or that the real one lacks, and can choose the wrong order."], "caution": "The crystal's structure or ground state is in some doubt; see the notes after the results.", "values": {"band_gap_eV": 0.0}, "structure": {"cell": {"a": 3.899, "c": 12.69}, "sites": [["Ba", "2a", 0, 0, 0], ["Fe", "4d", 0, 0.5, 0.25], ["P", "4e", 0, 0, 0.3472]], "relaxed_in": "r²SCAN", "starting_structure": "a measured one from the Crystallography Open Database"}, "ground_state": {"method": "r²SCAN", "program": "dft", "energy_above_hull_meV_per_atom": 0, "band_gap_eV": 0.0, "magnetic_order": "antiferromagnetic"}, "notes_on_the_results": {"notes": ["The valence and conduction bands overlap, by at least 0.06 eV.", "The remaining notes are on the crystal's structure and ground state.", "Its volume ends 5% larger than in the measured structure from which it began, which is beyond the usual error.", "In its magnetic order, a distortion strains the crystal by up to 1.8%, which is averaged out in the structure that is given."]}, "run_times": {"this_property": ["HSE06 single point with band energies, 3 runs (10 atoms, 90 k-points, spin-polarised): from 5.7 min (bands at 6 k-points) to 7.4 min (bands at 7 k-points) on 16 vCPUs, summing to 19 min.", "HSE06 single point (10 atoms, 90 k-points, spin-polarised): 2.5 min on 16 vCPUs (Intel Xeon).", "Together these used 5.7 vCPU-hours."]}}